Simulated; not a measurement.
{"material": "amorphous Al₀.₉Si₀.₁O₁.₅₅ on GaAs", "family": "amorphous insulators on silicon, germanium and other cubic channels", "design": {"channel": "GaAs", "host": "Al", "guest": "Si", "share": 0.1, "nitrogen": 0}, "what": "one cell of amorphous Al₀.₉Si₀.₁O₁.₅₅", "formula": "Al44O76Si5", "method": "Quenched from the melt with the learned potential PET-MAD, which also gave the vibrations, and relaxed with its cell in r²SCAN (our DFT code). The gap with vibrations is from one snapshot, so its difference from the gap at rest is noisy. A gap is at Γ. It passes over one filled level for every 20 anions, and up to as many empty ones that are spread over fewer than ten atoms. Our DFT code is version 0.2.0, and VASP is version 6.6.1, in our patched build r10. PET-MAD gives forces in two ways, as the gradient of its energy and by a quicker direct prediction, which needn't agree with it. This cell was quenched with the gradient, and the glasses in the method's own check against measurements with the direct forces. The optical permittivity is from r²SCAN in VASP.", "check_against_measurements": {"summary": "This method failed its check, against internal photoemission from one group on 12 channels and photoemission from seven groups on silicon. Between channels, a change in the insulator's conduction edge over the channel's valence edge was 0.68 eV off (root mean square), where 0.5 was allowed and predicting no change gives 0.70. A change of insulator was 0.69 eV off for electrons, against 0.64, and 0.87 for holes, against 0.92. Without silica, both were about twice as far off as predicting no change. Against internal photoemission, the conduction edges of insulators other than silica lay 0.5 eV too low on silicon, on average, and 0.5 eV too high on germanium. Barriers for holes were 0.7 eV too high on average, and Al₂O₃'s and HfO₂'s on silicon 0.9 to 2.3 eV too high. Nine of the alloy channels weren't compared, SiGe among them. The channel's gap, which the barrier for electrons subtracts, is unchecked, as are the density, the permittivity and the bonds.", "properties": {}}, "caveats": ["By our own rule, a cell is partly crystallised if its cations' strongest Bragg peak is over half a perfect crystal's. Glassy ones have 0.15 to 0.4 of it, and some lie between.", "The hybrid's gaps of these glasses can miss those of real films by about 2 eV either way. Silica's is 9.9 eV against a measured 8.9 (Afanas'ev and Stesmans, 2000)."], "quench_ps": 14.1, "partly_crystallised": false, "density_g_cm3": 2.892, "optical_permittivity_zz": 2.617, "gap_ev": {"r2scan": 4.206, "hse06": 5.274, "dielectric_dependent_pbe0": 7.341, "dielectric_dependent_pbe0_with_vibrations": 7.022}, "cations": {"Al": {"anions_around": 4.523, "median_bond_angstrom": 1.807}, "Si": {"anions_around": 4.0, "median_bond_angstrom": 1.626}}, "largest_force_left_ev_angstrom": 0.039, "structure_from_learned_potential": {"lattice_angstrom": [[11.378, 0.0, 0.0], [0.0, 11.378, 0.0], [0.0, 0.0, 11.378]], "sites_fractional": [["O", 0.4646, 0.0096, 0.076], ["O", 0.8293, 0.1363, 0.5855], ["O", 0.9251, 0.5872, 0.3831], ["O", 0.6083, 0.6155, 0.7903], ["Al", 0.2491, 0.2693, 0.5432], ["Si", 0.011, 0.3567, 0.5096], ["Al", 0.0201, 0.9305, 0.3359], ["Al", 0.0523, 0.5093, 0.0452], ["O", 0.3249, 0.8471, 0.0922], ["O", 0.5299, 0.752, 0.088], ["Al", 0.1864, 0.3773, 0.8546], ["Al", 0.3995, 0.3949, 0.6828], ["Si", 0.5481, 0.9035, 0.5505], ["O", 0.8054, 0.6863, 0.6044], ["O", 0.9915, 0.0287, 0.4478], ["O", 0.0324, 0.8183, 0.8342], ["O", 0.2382, 0.639, 0.5059], ["Al", 0.8512, 0.5691, 0.5207], ["Al", 0.3417, 0.5399, 0.4375], ["Al", 0.0559, 0.0203, 0.077], ["O", 0.1654, 0.404, 0.0089], ["Al", 0.8019, 0.5775, 0.2876], ["Al", 0.3114, 0.1766, 0.811], ["Al", 0.7684, 0.4334, 0.0558], ["O", 0.5151, 0.3646, 0.3557], ["Al", 0.0817, 0.8034, 0.9968], ["Al", 0.3041, 0.9949, 0.0212], ["Al", 0.8952, 0.4224, 0.8334], ["O", 0.735, 0.4368, 0.806], ["O", 0.7871, 0.2837, 0.0042], ["O", 0.3502, 0.2379, 0.6722], ["O", 0.8165, 0.039, 0.8721], ["O", 0.2369, 0.8836, 0.3781], ["Al", 0.2218, 0.1328, 0.2588], ["O", 0.5145, 0.5321, 0.1868], ["Si", 0.3991, 0.742, 0.0208], ["O", 0.62, 0.025, 0.5513], ["O", 0.3667, 0.0463, 0.8753], ["Al", 0.4802, 0.3343, 0.9716], ["Si", 0.6055, 0.4713, 0.7626], ["O", 0.6082, 0.3736, 0.0622], ["O", 0.7108, 0.5409, 0.4436], ["O", 0.5607, 0.194, 0.9464], ["Al", 0.4932, 0.7262, 0.7592], ["Al", 0.7595, 0.8056, 0.6813], ["Al", 0.4963, 0.0746, 0.2173], ["Al", 0.024, 0.6632, 0.2724], ["O", 0.491, 0.5727, 0.4475], ["Al", 0.0402, 0.2275, 0.7461], ["O", 0.0234, 0.0667, 0.722], ["O", 0.3879, 0.6542, 0.6838], ["O", 0.0013, 0.1464, 0.0241], ["O", 0.1851, 0.2812, 0.2218], ["O", 0.9593, 0.8906, 0.0498], ["O", 0.348, 0.6981, 0.2801], ["O", 0.7579, 0.0909, 0.1024], ["O", 0.6104, 0.9414, 0.934], ["O", 0.9451, 0.2598, 0.427], ["Al", 0.866, 0.8215, 0.1513], ["O", 0.7392, 0.8433, 0.0726], ["Al", 0.5901, 0.425, 0.4725], ["Al", 0.3675, 0.5728, 0.1938], ["Al", 0.0238, 0.6627, 0.8159], ["O", 0.168, 0.217, 0.8253], ["O", 0.397, 0.3495, 0.1123], ["O", 0.3659, 0.0564, 0.2936], ["O", 0.7639, 0.7823, 0.8389], ["Al", 0.6203, 0.6275, 0.1337], ["O", 0.6793, 0.6798, 0.2685], ["O", 0.0457, 0.78, 0.3821], ["O", 0.2433, 0.1469, 0.442], ["O", 0.8901, 0.5861, 0.8156], ["O", 0.7756, 0.1126, 0.3779], ["O", 0.894, 0.6781, 0.1872], ["Al", 0.2588, 0.2877, 0.0735], ["O", 0.4985, 0.4077, 0.8328], ["O", 0.9157, 0.4553, 0.9939], ["O", 0.1134, 0.4087, 0.4286], ["Al", 0.2549, 0.8065, 0.2348], ["Al", 0.3187, 0.0049, 0.4374], ["O", 0.1612, 0.9428, 0.9902], ["O", 0.4242, 0.7788, 0.8882], ["Al", 0.1675, 0.7791, 0.4861], ["O", 0.0414, 0.3899, 0.7981], ["O", 0.1308, 0.8657, 0.6021], ["O", 0.3279, 0.4095, 0.5357], ["O", 0.0756, 0.5242, 0.2017], ["O", 0.3369, 0.286, 0.9199], ["Al", 0.2486, 0.5978, 0.6669], ["Al", 0.7625, 0.9076, 0.9297], ["O", 0.1078, 0.6278, 0.7007], ["Al", 0.6643, 0.2161, 0.0695], ["Al", 0.5256, 0.3695, 0.2071], ["Al", 0.5114, 0.0536, 0.9303], ["Al", 0.7508, 0.6288, 0.8683], ["O", 0.339, 0.6186, 0.0479], ["O", 0.5452, 0.4488, 0.6345], ["O", 0.7097, 0.5847, 0.0117], ["Al", 0.5931, 0.8968, 0.0921], ["Al", 0.6045, 0.6656, 0.4077], ["O", 0.658, 0.2964, 0.5242], ["O", 0.2737, 0.4594, 0.7529], ["Al", 0.8708, 0.1663, 0.9547], ["O", 0.6108, 0.9675, 0.236], ["O", 0.7661, 0.4583, 0.2053], ["O", 0.8744, 0.9258, 0.2654], ["O", 0.0955, 0.2765, 0.6011], ["O", 0.5704, 0.2045, 0.1967], ["Al", 0.7564, 0.0305, 0.2448], ["Al", 0.867, 0.0731, 0.726], ["O", 0.9214, 0.4421, 0.576], ["O", 0.4118, 0.942, 0.5388], ["O", 0.2611, 0.1269, 0.0959], ["Al", 0.6855, 0.1542, 0.5129], ["O", 0.8913, 0.2304, 0.801], ["O", 0.1174, 0.7659, 0.171], ["Al", 0.0296, 0.9095, 0.704], ["Al", 0.1561, 0.4186, 0.2843], ["Si", 0.8986, 0.1305, 0.4577], ["O", 0.2939, 0.484, 0.298], ["O", 0.0748, 0.646, 0.9673], ["O", 0.8648, 0.919, 0.6743], ["O", 0.5886, 0.8338, 0.6784], ["O", 0.1038, 0.0227, 0.2319], ["O", 0.5931, 0.8089, 0.4565]]}, "structure_after_r2scan": {"lattice_angstrom": [[11.752, 0.031, -0.037], [0.031, 11.07, 0.07], [-0.037, 0.07, 11.228]], "sites_fractional": [["O", 0.4645, 0.0013, 0.0759], ["O", 0.8252, 0.1412, 0.5859], ["O", 0.9231, 0.5863, 0.3854], ["O", 0.6031, 0.6192, 0.7832], ["Al", 0.2412, 0.2826, 0.537], ["Si", 0.0139, 0.3547, 0.5162], ["Al", 0.0095, 0.9368, 0.3338], ["Al", 0.0512, 0.4998, 0.0501], ["O", 0.3294, 0.836, 0.0955], ["O", 0.5355, 0.7439, 0.0843], ["Al", 0.1881, 0.3805, 0.8582], ["Al", 0.395, 0.4005, 0.6808], ["Si", 0.548, 0.9117, 0.5477], ["O", 0.8005, 0.6842, 0.6042], ["O", 0.9809, 0.0314, 0.4491], ["O", 0.0298, 0.8152, 0.8366], ["O", 0.2363, 0.6469, 0.5009], ["Al", 0.8475, 0.565, 0.5217], ["Al", 0.3469, 0.5623, 0.4256], ["Al", 0.0613, 0.0206, 0.0772], ["O", 0.1679, 0.4019, 0.0143], ["Al", 0.8027, 0.5843, 0.2889], ["Al", 0.3095, 0.1776, 0.8112], ["Al", 0.7721, 0.4364, 0.0523], ["O", 0.5201, 0.348, 0.3642], ["Al", 0.0844, 0.7963, 0.0011], ["Al", 0.3048, 0.9872, 0.0225], ["Al", 0.8987, 0.4139, 0.8342], ["O", 0.7312, 0.4464, 0.7995], ["O", 0.775, 0.2886, 0.9923], ["O", 0.3432, 0.2417, 0.6704], ["O", 0.8109, 0.0425, 0.8721], ["O", 0.2459, 0.8763, 0.3783], ["Al", 0.2237, 0.1277, 0.2642], ["O", 0.5213, 0.529, 0.2], ["Si", 0.4072, 0.7357, 0.0195], ["O", 0.6142, 0.0387, 0.5436], ["O", 0.3633, 0.0423, 0.8752], ["Al", 0.4754, 0.3391, 0.9734], ["Si", 0.6002, 0.4715, 0.7596], ["O", 0.6013, 0.3753, 0.0632], ["O", 0.7118, 0.5469, 0.4382], ["O", 0.5527, 0.1937, 0.9436], ["Al", 0.4905, 0.7293, 0.7535], ["Al", 0.7583, 0.8095, 0.6755], ["Al", 0.4955, 0.0663, 0.2184], ["Al", 0.0244, 0.6615, 0.2733], ["O", 0.4974, 0.5753, 0.4446], ["Al", 0.0428, 0.2274, 0.7586], ["O", 0.0169, 0.068, 0.7325], ["O", 0.3859, 0.6563, 0.679], ["O", 0.9952, 0.1463, 0.0259], ["O", 0.1868, 0.2773, 0.2223], ["O", 0.9706, 0.8876, 0.0593], ["O", 0.352, 0.6774, 0.2833], ["O", 0.7598, 0.1007, 0.1008], ["O", 0.6073, 0.9415, 0.9296], ["O", 0.9436, 0.2671, 0.4267], ["Al", 0.8652, 0.8244, 0.1471], ["O", 0.7432, 0.8485, 0.0661], ["Al", 0.5894, 0.4302, 0.4727], ["Al", 0.3737, 0.5465, 0.1865], ["Al", 0.0252, 0.6558, 0.8143], ["O", 0.1705, 0.2147, 0.8335], ["O", 0.3944, 0.3625, 0.1189], ["O", 0.3702, 0.0542, 0.2973], ["O", 0.761, 0.7789, 0.8316], ["Al", 0.6282, 0.6138, 0.1337], ["O", 0.684, 0.6896, 0.262], ["O", 0.0441, 0.7856, 0.38], ["O", 0.242, 0.1473, 0.4408], ["O", 0.8935, 0.5809, 0.8141], ["O", 0.773, 0.1226, 0.3748], ["O", 0.8974, 0.6786, 0.1868], ["Al", 0.2627, 0.2866, 0.0774], ["O", 0.4955, 0.4127, 0.834], ["O", 0.9177, 0.4467, 0.0004], ["O", 0.1237, 0.395, 0.438], ["Al", 0.26, 0.7907, 0.2377], ["Al", 0.3203, 0.003, 0.4408], ["O", 0.1645, 0.9378, 0.9942], ["O", 0.4261, 0.7816, 0.8858], ["Al", 0.1617, 0.7862, 0.4861], ["O", 0.0461, 0.3935, 0.8065], ["O", 0.1259, 0.8765, 0.6012], ["O", 0.325, 0.4251, 0.5366], ["O", 0.071, 0.5151, 0.2093], ["O", 0.3376, 0.2861, 0.9254], ["Al", 0.2494, 0.5986, 0.6616], ["Al", 0.7519, 0.9063, 0.9186], ["O", 0.1134, 0.6311, 0.6995], ["Al", 0.6566, 0.2191, 0.0619], ["Al", 0.5285, 0.3627, 0.2133], ["Al", 0.504, 0.0499, 0.9281], ["Al", 0.7505, 0.6187, 0.8525], ["O", 0.3529, 0.6061, 0.0417], ["O", 0.5394, 0.4431, 0.6325], ["O", 0.7122, 0.5836, 0.0031], ["Al", 0.5971, 0.8905, 0.0894], ["Al", 0.6065, 0.6715, 0.3998], ["O", 0.6802, 0.3161, 0.5274], ["O", 0.2741, 0.4623, 0.7575], ["Al", 0.8618, 0.1626, 0.9685], ["O", 0.6154, 0.9654, 0.232], ["O", 0.7549, 0.4693, 0.201], ["O", 0.8688, 0.9296, 0.264], ["O", 0.0936, 0.2713, 0.6091], ["O", 0.5673, 0.1991, 0.1922], ["Al", 0.7531, 0.0346, 0.2437], ["Al", 0.8666, 0.0793, 0.728], ["O", 0.9285, 0.4442, 0.5821], ["O", 0.4141, 0.9447, 0.5449], ["O", 0.2645, 0.1216, 0.0994], ["Al", 0.6863, 0.168, 0.5098], ["O", 0.894, 0.2407, 0.8044], ["O", 0.1275, 0.7504, 0.173], ["Al", 0.0251, 0.9098, 0.7059], ["Al", 0.1602, 0.4143, 0.2898], ["Si", 0.8919, 0.1368, 0.4573], ["O", 0.2954, 0.4728, 0.3012], ["O", 0.0747, 0.6369, 0.9682], ["O", 0.8644, 0.9214, 0.6736], ["O", 0.5899, 0.8395, 0.675], ["O", 0.1024, 0.0229, 0.2354], ["O", 0.5906, 0.8178, 0.4496]]}, "run_times": ["r²SCAN and HSE06 on the channel's crystal in our DFT code (8 atoms): 46 s on 16 vCPUs (Intel Xeon).", "melt and quench of the insulator on the channel with PET-MAD, 10 runs (253 atoms): 707 to 1,583 s each on 16 vCPUs (Intel Xeon).", "r²SCAN relaxation of the stack in our DFT code, 10 runs (253 atoms): 194 to 697 s each on 16 vCPUs (Intel Xeon).", "melt, quench and vibrations of the glass with PET-MAD, on its energy's gradient, 6 runs (125 atoms): 4,463 to 4,611 s each on 4 vCPUs (AMD EPYC).", "r²SCAN relaxation of the glass in our DFT code, 6 runs (125 atoms): 143 to 1,448 s each on 16 vCPUs (AMD EPYC, Intel Xeon).", "levels of the glass in our DFT code, once with HSE06 and twice with dielectric-dependent PBE0, 6 runs (125 atoms): 157 to 767 s each on 16 vCPUs (AMD EPYC, Intel Xeon)."]}